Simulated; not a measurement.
{"formula": "LiCuO", "space_group": "I4/mmm", "property": "point defect", "of": {"defect": "interstitial H"}, "method": {"name": "HSE06 supercell at one k-point, with the atoms held where r²SCAN left them after a search in PBEsol, and corrected for its size", "program": "VASP 6.6.1, with our DFT code for the band gap and the permittivities, and pydefect 0.10.1 for the correction", "known_error": "Hydrogen's levels were 0.09 eV from measured ones on average in eight semiconductors."}, "notes": ["Charges from +1 to −1 were calculated, in a supercell of 96 atoms whose images lie 11.4 Å apart. There, at one mean-value k-point, away from Γ, VASP relaxed ten defect structures with PBEsol, and then, with r²SCAN, the best at each charge that the defect held. A relaxation stops, often at its first step in the second functional, once it is predicted to gain under 4 meV more in the first or 8 meV in the second, and that gain is counted. One that runs out of steps may have up to 50 meV left. The size correction (after Kumagai and Oba) uses a static permittivity of 6.4 to 8.6 by axis.", "Only its likeliest places were calculated, so a lower one may have been missed. Only the nearest neighbours are listed, so longer bonds may be left out.", "The remaining notes are on the crystal's structure and ground state.", "r²SCAN puts Cu's and Ag's filled d levels too high, so such a compound's gap is typically 0.8 to 1.5 eV too narrow, and can close."], "values": {"host_band_gap_eV": 2.29, "stable_charges": [1, 0, -1], "transition_levels": [{"charges": "+1/0", "above_valence_band_eV": 0.16, "below_conduction_band_eV": 2.13}, {"charges": "0/-1", "above_valence_band_eV": 1.44, "below_conduction_band_eV": 0.85}]}, "structure": {"cell": {"a": 8.394, "c": 3.824}, "sites": [["Li", "8i", 0.3518, 0, 0], ["Cu", "8h", 0.3412, 0.3412, 0], ["O", "8j", 0.1904, 0.5, 0]], "relaxed_in": "r²SCAN", "starting_structure": "a measured one from the Crystallography Open Database"}, "ground_state": {"method": "r²SCAN", "program": "our DFT code", "energy_above_hull_meV_per_atom": 0, "magnetic_order": "none"}, "notes_on_the_results": {"notes": ["VASP then ran HSE06 on three of the defect's structures and on the perfect cell, with the atoms held. Those are the states that were stable in r²SCAN or might become so, and the hybrid hasn't tested any other charge. The valence-band top is the perfect cell's highest level, moved by r²SCAN's step from its k-point to the true top, and the gap of 2.3 eV is HSE06's by our DFT code.", "As the Fermi level rises through the gap, the defect's charge goes from +1 to 0, then −1. (+1/0) lies 0.16 eV above the valence-band top and 2.13 eV below the conduction-band bottom. (0/−1) lies 1.44 eV above the valence-band top and 0.85 eV below the conduction-band bottom.", "Counting from the valence-band top, the study from r²SCAN's energies, in the same gap, has (+1/0) at 0.63 eV; (0/−1) at 1.61 eV.", "At a charge of +1, it has 3 Cu at 1.64 to 1.81 Å. At a charge of 0, with one unpaired electron and 74% of the atoms' spin on three Cu and one H, it has 3 Cu at 1.76 to 1.80 Å and 2 Li at 2.10 Å. At a charge of −1, it has 3 Cu at 1.85 Å and 2 Li at 1.98 Å."]}, "run_times": {"this_property": ["Our DFT code, r²SCAN single point (12 atoms, 81 k-points): 9 s on 4 vCPUs (AMD EPYC).", "Our DFT code, HSE06 single point with band energies (12 atoms, 192 k-points, bands at 2 k-points): 51 s on 16 vCPUs (AMD EPYC).", "Our DFT code, r²SCAN single point with band energies (12 atoms, 192 k-points, bands at 4 k-points): 8 s on 4 vCPUs (AMD EPYC).", "Our DFT code, r²SCAN DFPT Γ-point phonons, permittivity and Born charges with their ground state (12 atoms, 160 k-points, further k-points of its own for the field's response): 24 s on 16 vCPUs (AMD EPYC).", "pydefect, finite-size charge corrections, 12 runs: 2 to 3 s each on 4 vCPUs (AMD EPYC), summing to 33 s.", "Its runs, timed or not, include those on the perfect crystal, and the semilocal search for the defect's structures."]}}